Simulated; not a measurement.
{"formula": "ZnV3O7", "space_group": "Pnma", "property": "effective masses", "method": {"name": "r²SCAN+U without spin–orbit coupling or phonons, as the bare bands' conductivity masses, averaged over each edge's carriers at 300 K", "program": "The DFT code and BoltzTraP2 26.3.1"}, "notes": ["A carrier's mass is the harmonic mean over directions.", "The distance to the next band is the least at one k-point, among the states within 0.1 eV of the edge.", "A density-of-states mass is that of one band with both spins which would hold as many carriers.", "The moments are held in their order, which a real crystal may have lost at 300 K. Another order, even of nearly the same energy, can halve or double a heavy mass.", "Values are capped at 50 mₑ. A heavier mass is only rough, and the interpolation's noise can make it far too light.", "These masses can depend strongly on the U, and with the same U two codes differed by a quarter in one of our tests. Real carriers in such a crystal may hop as small polarons, which are left out.", "Coordinates of k are in the reciprocal axes of the conventional cell.", "The remaining notes are on the crystal's structure and ground state.", "r²SCAN+U can choose the wrong magnetic order, or give one to a crystal that really has none.", "A U can give moments to a compound with one d electron that really has none, as it does the metal SrVO₃, and VO₂, whose ions really pair."], "caution": "Some of these results are doubtful; see the notes after them.", "values": {"electron_mass_mₑ": 5.4, "electron_masses_by_direction_mₑ": {"along b": 4.1, "along c": 4.3, "along a": 13}, "electron_density_of_states_mass_mₑ": 6.5, "effective_density_of_conduction_states_at_300_K_per_cm3": 4.1e+20, "conduction_bottom_at": "near k = (0, 0, 0.29)", "distance_to_the_next_conduction_band_of_its_spin_eV": 0.0, "distance_to_the_conduction_bottom_of_the_other_spin_eV": 0.58, "hole_mass_mₑ": 24, "hole_masses_by_direction_mₑ": {"along b": 15, "along c": 24, "along a": "over 50"}, "hole_density_of_states_mass_mₑ": 14, "effective_density_of_valence_states_at_300_K_per_cm3": 1.4e+21, "valence_top_at": "near k = (0.33, 0, 0)", "distance_to_the_next_valence_band_of_its_spin_eV": 0.0, "distance_to_the_valence_top_of_the_other_spin_eV": 1.88}, "structure": {"cell": {"a": 9.985, "b": 10.087, "c": 5.322}, "sites": [["Zn", "4c", 0.0611, 0.25, 0.1165], ["V", "4c", 0.2818, 0.25, 0.7246], ["V", "8d", 0.1851, 0.5295, 0.7338], ["O", "4c", 0.4451, 0.25, 0.707], ["O", "8d", 0.0353, 0.5954, 0.7374], ["O", "8d", 0.2094, 0.1211, 0.9714], ["O", "8d", 0.219, 0.1145, 0.5016]], "relaxed_in": "r²SCAN+U (U = 1 eV on V)", "starting_structure": "a calculated one from the Alexandria database"}, "ground_state": {"method": "r²SCAN+U", "program": "dft", "energy_above_hull_meV_per_atom": 40, "magnetic_order": "ferromagnetic"}, "notes_on_the_results": {"notes": ["Holes, whose edge lies at a point near k = (0.33, 0, 0): 14.9 mₑ along b, 23.6 along c and 71 along a, with a harmonic mean of 24.3. Their density-of-states mass, that of one band with both spins which would hold as many carriers as all their valleys do, is 14.5 mₑ. At the edge's own wavevector, the next band of its spin lies 0.02 eV lower. Among the states within 0.1 eV of the edge, that vertical distance falls to zero. The other spin's edge lies about 1.88 eV lower.", "HSE06 puts the valence top at Γ, so the holes' masses may differ from these.", "The gap of these bands, 1.79 eV, is well under HSE06's, 3.35, but HSE06 can overstate the gaps of such compounds, so either may be the nearer."], "on_the_method": {"known_error": "We have no test on magnets or on bands as narrow as its electrons' and holes', whose masses depend strongly on the functional and the U, and whose real carriers often hop as small polarons."}}, "run_times": {"this_property": ["r²SCAN+U single point with band energies, 9 runs (44 atoms, 72 k-points, spin-polarised): from 31 s (bands at 4 k-points) to 2.9 min (bands at 247 k-points) on 16 vCPUs (AMD EPYC), summing to 15 min.", "BoltzTraP2, band interpolation and Boltzmann transport (44 atoms, 22 bands, 392 irreducible k-points): 13 s on 4 vCPUs (AMD EPYC).", "Together these used 4.0 vCPU-hours."]}}